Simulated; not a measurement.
{"material": "BaAg2Sn2", "space_group": "I4/mmm (139)", "method": "Plane-wave PAW DFT in our DFT code, on a perfect, fully ordered crystal, which may really be disordered, or stable only at another pressure or temperature. The main method, r²SCAN, relaxed it at 0 K within its space group, and searched its primitive cell for a lower electronic or magnetic state. Its Fermi surface is in r²SCAN, PBEsol, LAK (the meta-GGA of Lebeda, Aschebrock and Kümmel), HSE06 and r²SCAN with spin–orbit coupling, all from that structure and any moments, with no further search. Spin–orbit coupling is left out unless it's named. The interpolated bands were cut into sheets at a row of energies, for a thermal mean at 295 K, and Chambers's formula was summed over the electrons' semiclassical orbits on them, without magnetic breakdown. Except in any section on phonons, the scattering isn't calculated. Every state is assumed to have either the same mean free path λ or the same relaxation time, whose size then cancels from the weak-field Hall coefficient.", "definitions": "The Hall tensor R is that of E = (R B) × J, and is negative for electrons. Its mean is a third of its trace. The Hall density is 1/|eR|, from that mean, and counts the carriers only for a single round pocket. ρλ is the resistivity times an equal path, and its mean is that of the mean conductivity. The Hall mobility is the size of the mean R over the mean resistivity, so in an anisotropic metal it mixes directions. It's left out where the anisotropy is extreme, or puts it above the mobility for every choice of axes. The ballistic conductance is per area of the named plane. x lies along a, y in the plane of a and b, and z at right angles to both.", "tests": "Our tests, as shares of a Hall tensor's largest component (or of 0.5e-10 m³/C, if that is more), for assumed scattering: in the main method, finer meshes and sheets moved about 4,000 metals' tensors at 0 K by a median 0.3%, about one in 100 by over 10%, and the worst by 56%. Our own sum over the triangles stands in for the orbits where the usual sheets failed, where ρλ differs over tenfold between directions, or where the tensors at 0 and 295 K lie very far apart. In PBEsol, VASP with BoltzTraP2 repeated 131 cells of up to 8 atoms within a median 2.5% for equal paths and 5% for equal times, though a tenth were over about 20% off, and the worst 73%. The finer settings moved the mean transverse magnetoresistance at 100 T nm by a median 0.3% of itself and up to 20%, where it's over 0.001%. HSE06's k-mesh is twice as coarse as the others', and neither it nor the phonons' meshes were tested.", "lab_check": "Our Hall coefficients missed their lab check, which was fixed beforehand for equal paths. In 15 nonmagnetic compounds at room temperature, two of them silicides and none an aluminide, the main method's differed from the measured ones by a median 59%, with one sign wrong, and 5 of 14 elements' signs were wrong too. For equal times the compounds' differed by 57%, with no sign wrong. With the phonons' own scattering they differed by 39%, with no sign wrong, in the 14 that gave a value. Most of the measurements are of films or were read off figures, and three doubtful ones were left out. Other studies of three of our worst misses, which we looked for only afterwards, differ from those used by up to tenfold and lie nearer to ours, so these figures may overstate our errors up to twofold.", "series": ["Crystals in I4/mmm with 2 Ag, 1 Ba and 2 X in the primitive cell: Hall coefficients"], "doubts": ["Some of these results are doubtful; see the notes after them."], "with_the_phonons'_scattering": "Its phonons weren't calculated, so its stability is unchecked too.", "Hall_coefficient_at_295_K_for_assumed_scattering_1e-10_m3_C": {"r²SCAN": {"equal_mean_free_paths": {"field along a": 0.914, "field along c": -0.519, "mean": 0.436}, "equal_relaxation_times": {"field along a": 2.16, "field along c": -0.13, "mean": 1.4}}, "PBEsol": {"equal_mean_free_paths": {"field along a": 0.969, "field along c": -0.659, "mean": 0.426}, "equal_relaxation_times": {"field along a": 2.56, "field along c": -0.149, "mean": 1.65}}, "LAK": {"equal_mean_free_paths": {"field along a": 0.908, "field along c": -0.356, "mean": 0.486}, "equal_relaxation_times": {"field along a": 1.79, "field along c": -0.125, "mean": 1.15}}, "HSE06": {"equal_mean_free_paths": {"field along a": 0.884, "field along c": -0.441, "mean": 0.442}, "equal_relaxation_times": {"field along a": 1.92, "field along c": -0.037, "mean": 1.27}}, "r²SCAN with spin–orbit coupling": {"equal_mean_free_paths": {"field along a": 1.0, "field along c": -0.601, "mean": 0.466}, "equal_relaxation_times": {"field along a": 2.2, "field along c": -0.278, "mean": 1.37}}}, "its_mean_for_equal_paths": {"sign": "All 5 methods with a value have it positive, though they share that assumption.", "range_across_methods_1e-10_m3_C": 0.06, "as_percent_of_their_mean_size": 13.0}, "from_that_mean": {"r²SCAN": {"sign": "as of holes", "Hall_density_1e22_per_cm3": 14.3, "Hall_density_per_atom": 3.87, "Hall_mobility_for_each_nm_of_path_cm2_V_s": 0.262}, "PBEsol": {"sign": "as of holes", "Hall_density_1e22_per_cm3": 14.6, "Hall_density_per_atom": 3.96, "Hall_mobility_for_each_nm_of_path_cm2_V_s": 0.255}, "LAK": {"sign": "as of holes", "Hall_density_1e22_per_cm3": 12.8, "Hall_density_per_atom": 3.47, "Hall_mobility_for_each_nm_of_path_cm2_V_s": 0.293}, "HSE06": {"sign": "as of holes", "Hall_density_1e22_per_cm3": 14.1, "Hall_density_per_atom": 3.82, "Hall_mobility_for_each_nm_of_path_cm2_V_s": 0.267}, "r²SCAN with spin–orbit coupling": {"sign": "as of holes", "Hall_density_1e22_per_cm3": 13.4, "Hall_density_per_atom": 3.62, "Hall_mobility_for_each_nm_of_path_cm2_V_s": 0.275}}, "by_band_in_r²SCAN_for_equal_paths": {"about": "The bands near the Fermi level, upwards in energy, but for those with next to no part. Two that a screw axis sticks together on a face of the zone count as one.", "bands": [{"percent_of_the_conductivity": 11.2, "part_of_the_mean_Hall_coefficient_1e-10_m3_C": 0.993}, {"percent_of_the_conductivity": 48.2, "part_of_the_mean_Hall_coefficient_1e-10_m3_C": 1.05}, {"percent_of_the_conductivity": 40.5, "part_of_the_mean_Hall_coefficient_1e-10_m3_C": -1.61}]}, "magnetoresistance": {"about": "The rise of the resistivity in a field, in % and to no finer than 0.001, for equal paths. It depends only on the field times the path. A mean is over fields and currents along x, y and z. These values have no lab check.", "transverse_mean": {"r²SCAN": {"100 T nm": 0.85, "1000 T nm": 27.0}, "PBEsol": {"100 T nm": 0.89, "1000 T nm": 27.0}, "LAK": {"100 T nm": 0.82, "1000 T nm": 26.0}, "HSE06": {"100 T nm": 0.85, "1000 T nm": 26.0}, "r²SCAN with spin–orbit coupling": {"100 T nm": 0.71, "1000 T nm": 26.0}}, "longitudinal_mean": {"r²SCAN": {"100 T nm": 0.27, "1000 T nm": 9.1}, "PBEsol": {"100 T nm": 0.26, "1000 T nm": 8.9}, "LAK": {"100 T nm": 0.28, "1000 T nm": 9.4}, "HSE06": {"100 T nm": 0.27, "1000 T nm": 9.3}, "r²SCAN with spin–orbit coupling": {"100 T nm": 0.21, "1000 T nm": 8.8}}, "in_r²SCAN_at_100_T_nm": {"field along x": {"current along x": 0.27, "current along y": 0.56, "current along z": 1.7}, "field along y": {"current along x": 0.56, "current along y": 0.27, "current along z": 1.7}, "field along z": {"current along x": 0.33, "current along y": 0.33, "current along z": 0.28}}}, "Fermi_surface": {"r²SCAN": {"rho_lambda_1e-16_ohm_m2": {"along a": 19.3, "along c": 13.1, "mean": 16.7}, "mean_speed_1e5_m_s": 9.03, "ballistic_conductance_1e15_S_m2": {"(001)": 0.518, "(100)": 0.414, "(110)": 0.408, "(101)": 0.433, "(111)": 0.419}}, "PBEsol": {"rho_lambda_1e-16_ohm_m2": {"along a": 19.4, "along c": 13.1, "mean": 16.7}, "mean_speed_1e5_m_s": 8.7, "ballistic_conductance_1e15_S_m2": {"(001)": 0.518, "(100)": 0.41, "(110)": 0.406, "(101)": 0.43, "(111)": 0.417}}, "LAK": {"rho_lambda_1e-16_ohm_m2": {"along a": 19.2, "along c": 13.0, "mean": 16.6}, "mean_speed_1e5_m_s": 9.0, "ballistic_conductance_1e15_S_m2": {"(001)": 0.52, "(100)": 0.416, "(110)": 0.41, "(101)": 0.435, "(111)": 0.42}}, "HSE06": {"rho_lambda_1e-16_ohm_m2": {"along a": 19.3, "along c": 13.0, "mean": 16.6}, "mean_speed_1e5_m_s": 9.96, "ballistic_conductance_1e15_S_m2": {"(001)": 0.524, "(100)": 0.415, "(110)": 0.409, "(101)": 0.434, "(111)": 0.419}}, "r²SCAN with spin–orbit coupling": {"rho_lambda_1e-16_ohm_m2": {"along a": 19.2, "along c": 13.7, "mean": 16.9}, "mean_speed_1e5_m_s": 8.81, "ballistic_conductance_1e15_S_m2": {"(001)": 0.498, "(100)": 0.412, "(110)": 0.404, "(101)": 0.429, "(111)": 0.414}}}, "at_0_K": {"Hall_coefficient_1e-10_m3_C": {"r²SCAN": {"equal_mean_free_paths": {"field along a": 0.852, "field along c": -0.522, "mean": 0.394}, "equal_relaxation_times": {"field along a": 2.14, "field along c": -0.119, "mean": 1.39}}}, "largest_change_of_a_component_with_finer_meshes_and_sheets_in_r²SCAN": {"equal_mean_free_paths": {"1e-10_m3_C": 0.001, "percent_of_the_largest_component": 0.1}, "equal_relaxation_times": {"1e-10_m3_C": 0.004, "percent_of_the_largest_component": 0.2}}}, "copper_calculated_likewise": {"Hall_coefficient_at_295_K_1e-10_m3_C": {"with_the_phonons'_scattering": {"r²SCAN": -0.399, "PBEsol": -0.389, "RPBE": -0.477}, "equal_mean_free_paths": {"r²SCAN": -0.357, "PBEsol": -0.358, "LAK": -0.35, "HSE06": -0.375}, "equal_relaxation_times": {"r²SCAN": -0.452, "PBEsol": -0.453, "LAK": -0.444, "HSE06": -0.472}}, "transverse_magnetoresistance_at_100_T_nm_percent": {"r²SCAN": 0.027, "PBEsol": 0.027, "LAK": 0.027, "HSE06": 0.028}}, "structure_in_r²SCAN": {"conventional_cell": {"lengths_A": [4.8512, 4.8512, 11.4936], "angles_deg": [90.0, 90.0, 90.0]}, "primitive_vectors_A": [[-2.4256, 2.4256, 5.7468], [2.4256, -2.4256, 5.7468], [2.4256, 2.4256, -5.7468]], "fractional_sites": [["Ba", 0.0, 0.0, 0.0], ["Ag", 0.75, 0.25, 0.5], ["Ag", 0.25, 0.75, 0.5], ["Sn", 0.3744, 0.3744, 0.0], ["Sn", 0.6256, 0.6256, 0.0]]}, "notes_on_the_results": {"doubts": ["In HSE06 the program warned of a possible lower state, with a gap or unpaired spins, though true metals can get that warning too. None was searched for.", "In r²SCAN its bands' parts of the mean Hall coefficient for equal paths nearly cancel, so unequal scattering could change even its sign."]}, "run_times": ["r²SCAN relaxation of the crystal, with a search for lower electronic states, in our DFT code (5 atoms): 207 s on 32 vCPUs (AMD EPYC).", "r²SCAN Fermi sheets at 295 K, with their orbits in a magnetic field, in our DFT code (5 atoms): 131 s on 16 vCPUs (AMD EPYC).", "r²SCAN Fermi sheets at 0 K, with their orbits in a magnetic field, in our DFT code, 2 runs (5 atoms): 35 to 49 s each on 16 vCPUs (AMD EPYC, AMD EPYC 9755).", "PBEsol Fermi sheets at 295 K, with their orbits in a magnetic field, in our DFT code (5 atoms): 237 s on 16 vCPUs (AMD EPYC 9755).", "LAK Fermi sheets at 295 K, with their orbits in a magnetic field, in our DFT code (5 atoms): 76 s on 16 vCPUs (AMD EPYC).", "HSE06 Fermi sheets at 295 K, with their orbits in a magnetic field, in our DFT code (5 atoms): 134 s on 16 vCPUs (AMD EPYC).", "r²SCAN with spin–orbit coupling Fermi sheets at 295 K, with their orbits in a magnetic field, in our DFT code (5 atoms): 282 s on 16 vCPUs (Intel Xeon)."]}